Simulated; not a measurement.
{"formula": "Mn4Al3", "space_group": "C2/m", "property": "relaxed structure and formation energy", "method": {"name": "r²SCAN", "program": "dft", "known_error": "On magnetic metals in our tests, it missed measured formation enthalpies by 0.08 eV per atom and volumes by 2% on average. Its competing phases and elements may have used one too. Put on one zero, their energies agreed within 0.13 meV per atom in nine of ten, but about one magnetic run in fifty ended in another state."}, "notes": ["A learned potential took the relaxation's first steps, and DFT finished it. No distortion of lower symmetry was looked for, except any that an order of spins or orbitals brings, so the crystal may be unstable against one.", "The hull is built from a list of measured and predicted phases of these elements, in the same method. Most of those were relaxed by a learned potential and then loosely by DFT, which in a few left the potential's cell as it was.", "In our tests the cohesive energies of 22 transition metals missed by 0.4 eV per atom on average, and a compound carries its elements' errors in proportion.", "The states at the Fermi level are averaged over about 0.1 eV.", "A label such as Mn1 counts that element's sites, in the structure's order.", "The formation energy is relative to antiferromagnetic δ-Mn (lower in r²SCAN than its usual form) and fcc Al.", "r²SCAN can give a metal moments that are too large, or that the real one lacks, and can choose the wrong order.", "r²SCAN's large moments on Mn made several metals' volumes over 5% too large in our tests."], "values": {"formation_energy_eV_per_atom": -0.172, "energy_above_hull_meV_per_atom": 112, "cohesive_energy_eV_per_atom": 3.56, "band_gap_eV": 0.0, "states_at_fermi_level_per_eV_per_atom": 0.75, "unenhanced_sommerfeld_coefficient_mJ_per_K2_per_mol_of_atoms": 1.77, "density_g_per_cm3": 4.94, "volume_Å3_per_atom": 14.43, "magnetic_order": "antiferromagnetic", "kind_of_order_is_decided_in_this_method": true, "net_moment_μB_per_formula_unit": 0.0, "dimensions_of_bonding": 3, "is_polar": false, "nearest_neighbours_Å": {"Mn–Mn": 2.65, "Mn–Al": 2.67}, "neighbours": {"Mn1": "6 Mn (2 at 2.65, 2 at 2.80 and 2 at 2.82 Å) and 6 Al at 2.68 to 2.77 Å [cuboctahedron]", "Mn2": "7 Mn at 2.65 to 2.82 Å and 5 Al (3 at 2.67 and 2 at 2.75 Å) [cuboctahedron]", "Al1": "10 Mn (4 at 2.67, 2 at 2.68 and 4 at 2.75 Å) and 2 Al at 2.82 Å [cuboctahedron]", "Al2": "6 Mn at 2.67 to 2.77 Å and 6 Al (2 at 2.74, 2 at 2.80 and 2 at 2.82 Å) [cuboctahedron]"}, "lowest_mixture_of_other_formulas": [{"formula": "MnAl", "space_group": "P4/mmm", "share_of_atoms": 0.714, "formation_energy_eV_per_atom": -0.324, "structure_is_from": "the Materials Project"}, {"formula": "Mn3Al", "space_group": "I4/mmm", "share_of_atoms": 0.286, "formation_energy_eV_per_atom": -0.186, "structure_is_from": "our own calculations"}], "energy_above_that_mixture_meV_per_atom": 112}, "structure": {"cell": {"a": 18.981, "b": 3.792, "c": 2.825, "beta": 96.34}, "sites": [["Mn", "4i", 0.1417, 0, 0.1849], ["Mn", "4i", 0.4297, 0, 0.4203], ["Al", "2a", 0, 0, 0], ["Al", "4i", 0.2884, 0, 0.2675]], "relaxed_in": "r²SCAN", "before_relaxation": {"source": "a calculated one from the Alexandria database", "space_group": "I4/mmm", "cell": {"a": 2.848, "c": 20.835}, "sites": [["Mn", "4e", 0, 0, 0.1381], ["Mn", "4e", 0, 0, 0.4266], ["Al", "2a", 0, 0, 0], ["Al", "4e", 0, 0, 0.2946]]}}, "notes_on_the_results": {"notes": ["The crystal's relaxation began in space group I4/mmm with 7 atoms in the primitive cell, and didn't keep that symmetry.", "Another structure of this formula, one from Alexandria in space group I4/mmm, lies 8 meV per atom above the crystal."]}, "run_times": {"relaxation_and_ground_state": ["The learned potential PET-OMat, first guess at the structure, which DFT may not use (7 atoms): 10 s on 4 vCPUs (AMD EPYC).", "r²SCAN single point, 30 runs (spin-polarised): from 5 s (7 atoms, 576 k-points, light settings) to 31 s (7 atoms, 1,024 k-points) on 4 vCPUs, summing to 6.5 min.", "r²SCAN single point, 13 runs (spin-polarised): from 4 s (7 atoms, 484 k-points, light settings) to 23 s (14 atoms, 324 k-points, light settings) on 16 vCPUs, summing to 1.9 min.", "r²SCAN single point, 5 runs (14 atoms, spin-polarised): from 3 s (288 k-points, light settings) to 3 s (480 k-points) on one H100 GPU, summing to 15 s.", "r²SCAN relaxation (7 atoms, 484 k-points, spin-polarised, 8 steps): 1.7 min on 4 vCPUs (AMD EPYC 9R45).", "r²SCAN relaxation, 4 runs (spin-polarised): from 13 s (14 atoms, 200 k-points, 7 steps) to 76 s (14 atoms, 200 k-points, 13 steps) on 16 vCPUs, summing to 2.2 min.", "r²SCAN relaxation, 8 runs (spin-polarised): from 8 s (7 atoms, 400 k-points, 2 steps) to 70 s (14 atoms, 225 k-points, 8 steps) on 4 vCPUs, summing to 4.2 min.", "r²SCAN relaxation (14 atoms, 200 k-points, spin-polarised, 3 steps): 3 s on one H100 GPU.", "r²SCAN single point with band energies (14 atoms, 480 k-points, bands at 311 k-points, spin-polarised): 4 s on one H100 GPU.", "Together these used 1.9 vCPU-hours and 22 s of an H100."]}}